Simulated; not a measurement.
{"material": "amorphous SiO₂/largely crystalline HfO₂ with an oxide layer of 75% Sn and 25% Ag", "family": "dipole layers between amorphous silica and largely crystalline hafnia", "design": {"dopant": "Sn", "codopant": "Ag", "share": 25}, "added_cations_1e14_per_cm2": {"Ag": 1.81, "Sn": 5.44}, "method": "Learned potentials made this structure. NEP89 quenched the two films, and PET-MAD relaxed them, and then, with every mass set to 25 u, melted the middle of the stack at 5000 K, held it at 3200 K for 4.5 ps, cooled it to 1400 K in 9 ps and then to 100 K, and relaxed it. r²SCAN at 500 eV (PAW, Γ point, dipole correction) then relaxed it for up to 12 steps, towards 0.12 eV/Å. Atoms tagged 0 stayed where the potentials put them, and those tagged 2 moved as one body. The undoped stacks' and crystalline oxides' values were calculated beforehand in the DFT code, with the same PAW files. A threshold shift is the vacuum step of a blank, which is the same stack with a layer of HfO₂, less this stack's.", "check_against_measurements": "This method missed its check: for six elements, differences between mean shifts were 0.32 V off, where 0.25 was allowed and predicting no change gives 0.44. That supports a large change's direction, and not its size. The other quantities are unchecked. No measured shift was compared for Ag. No measured shift was compared for Sn.", "limits": "There is no silicon channel, gate metal or fixed charge, and the layer was put at the interface by hand. The potentials have no explicit long-range electrostatics. PET-MAD's energies favour large dipoles more than r²SCAN's do, so it probably exaggerates differences between layers. The slab's free faces can set its gap. The melt's height is fixed by an assumed volume for each oxide, which the added thickness mostly repeats.", "note": "This is one small glass. Its step scatters from glass to glass by 0.6 to 1.2 V, depending on the layer, so only the mean of many is a prediction. A state's shares are as the DFT code divides it among the atoms, and another division would give other shares.", "zero_of_the_shifts": "The blank only adds HfO₂ to HfO₂, which should shift nothing, yet its vacuum step lies 0.26 ± 0.05 V from that of the stack with no layer, for an unknown cause. So the zero of these shifts is unsure by about that much, and those from the blank were mostly more negative than the measured ones. This layer's mean shift is negative from the blank and positive from the stack with no layer, so the calculation doesn't show which way it moves a threshold.", "threshold_shift_of_all_cells_V": {"mean": -0.268, "standard_error": 0.071, "cells": 116, "mean_from_the_stack_with_no_layer": 0.018}, "r2SCAN": {"vacuum_step_hafnia_less_silica_eV": -2.197, "slab_gap_eV": 1.889, "highest_filled_state_shares": {"O": 0.33, "Si": 0.01, "Hf": 0.0, "Sn": 0.01, "Ag": 0.65}, "lowest_empty_state_shares": {"O": 0.57, "Si": 0.03, "Hf": 0.04, "Sn": 0.35, "Ag": 0.01}, "threshold_shift_V": 0.194, "largest_force_left_eV_per_angstrom": 0.064, "dopants": {"Ag": {"effective_coordination_number": 3.67, "oxygen_bond_angstrom": 2.344, "share_of_its_oxygens_on_Si": 1.0, "share_of_its_oxygens_on_Hf": 0.38}, "Sn": {"effective_coordination_number": 4.62, "oxygen_bond_angstrom": 2.008, "share_of_its_oxygens_on_Si": 0.38, "share_of_its_oxygens_on_Hf": 0.54}}, "Si_O_Si_bridges": 40, "oxygens_on_one_Si": 16, "O_O_bonds": 0}, "structure_from_the_learned_potentials": {"cell_angstrom": [10.5, 10.5, 30.0], "elements": "O O Si O Si Si Si O O O O Si O O O O O O O Si O Si O Si O Si Si O O Si O Si O O O O O Si O O Si O Si Si O O Si O O O O Si Si O O O Si O Si O O O O O O O O Si O Si Si O Hf O O Hf O Hf O O Hf O Hf O O O O O Hf Hf O O Hf O O O O Hf O O Hf O O O O O O O Hf Hf O O O O Hf O Hf O Hf Hf O O Hf Hf Hf O O Hf O O Hf O Hf O O O O Hf O Hf O O O O Sn O O O O Sn O O Sn Ag O O Sn O O Ag O O Sn Sn O", "tags": "011100011011011010010101011011011011110001000101111110110001100010011101221111111222212112211211212112111122122121222221122211212222211122112121111111111111111111111", "positions_angstrom": [[1.367, 3.552, 9.297], [1.592, 5.455, 11.119], [6.804, 4.934, 9.796], [5.753, 5.456, 11.008], [2.68, 0.043, 7.502], [1.785, 3.06, 7.801], [7.221, 2.867, 6.186], [3.295, 9.593, 13.56], [9.02, 9.783, 11.331], [1.906, 1.447, 7.734], [6.808, 7.363, 15.862], [1.866, 8.937, 13.179], [5.672, 4.278, 8.889], [8.787, 2.228, 15.116], [8.204, 7.763, 13.694], [3.459, 10.0, 8.848], [4.166, 4.902, 13.362], [0.466, 3.497, 6.876], [2.461, 7.602, 8.827], [10.39, 2.117, 12.08], [6.526, 1.433, 5.784], [0.377, 9.217, 15.928], [8.234, 2.994, 7.538], [7.584, 9.281, 10.808], [9.153, 5.465, 6.808], [6.73, 8.008, 14.377], [4.86, 3.27, 16.804], [6.089, 9.77, 7.018], [6.351, 9.875, 11.638], [7.718, 3.821, 12.055], [8.081, 5.749, 9.126], [0.041, 10.085, 10.888], [1.18, 3.074, 11.91], [5.876, 3.805, 6.398], [10.496, 1.17, 13.392], [10.48, 1.201, 10.74], [7.769, 7.642, 11.093], [1.997, 3.924, 10.792], [10.291, 7.312, 8.121], [7.688, 7.738, 7.596], [4.943, 3.433, 7.709], [10.33, 4.476, 19.351], [8.811, 6.591, 7.929], [9.366, 3.856, 6.656], [3.839, 0.305, 6.354], [3.859, 8.448, 10.969], [5.399, 0.698, 6.751], [3.633, 3.771, 11.053], [10.12, 6.79, 12.185], [6.122, 9.511, 14.32], [0.899, 8.83, 14.464], [1.106, 6.196, 12.475], [8.515, 6.888, 12.36], [5.242, 8.067, 8.808], [7.665, 3.742, 10.458], [1.214, 5.286, 13.834], [3.756, 8.474, 9.38], [8.5, 3.417, 5.266], [6.584, 8.789, 8.186], [6.164, 3.46, 12.537], [2.132, 7.409, 12.727], [1.533, 9.385, 7.205], [3.312, 3.668, 7.499], [7.314, 9.8, 9.235], [6.214, 3.133, 15.916], [0.505, 9.265, 9.598], [5.182, 1.82, 7.941], [10.279, 1.589, 14.945], [8.983, 2.888, 12.386], [4.873, 4.418, 11.977], [1.046, 8.33, 8.384], [1.122, 9.715, 12.004], [8.417, 9.672, 23.2], [4.919, 0.608, 24.727], [2.874, 4.617, 19.25], [1.18, 0.336, 19.554], [10.213, 9.481, 19.053], [4.69, 5.592, 19.297], [7.821, 0.951, 17.474], [5.049, 9.432, 20.795], [10.322, 2.997, 20.71], [10.164, 5.54, 22.918], [1.412, 4.421, 23.204], [3.167, 0.284, 22.915], [3.165, 5.532, 22.909], [1.953, 2.135, 18.658], [10.167, 0.289, 22.907], [6.631, 6.369, 19.145], [8.401, 5.219, 19.395], [6.666, 7.008, 24.3], [1.414, 0.606, 24.728], [9.829, 6.861, 18.784], [4.921, 0.327, 18.922], [1.412, 3.048, 24.678], [1.423, 4.182, 21.219], [8.432, 6.766, 20.89], [4.911, 3.05, 24.682], [8.212, 7.326, 17.276], [3.164, 3.006, 22.722], [7.475, 8.694, 18.708], [6.451, 2.697, 20.597], [8.413, 5.86, 24.734], [1.349, 9.427, 21.095], [8.39, 3.863, 21.085], [1.427, 7.047, 20.406], [1.486, 1.647, 21.036], [10.165, 8.263, 22.721], [6.665, 8.261, 22.717], [6.702, 7.933, 20.572], [10.166, 7.01, 24.306], [4.916, 5.858, 24.723], [3.314, 7.164, 18.624], [10.167, 3.013, 22.72], [6.747, 0.843, 19.876], [3.166, 7.005, 24.296], [3.166, 8.258, 22.713], [10.167, 1.756, 24.302], [6.667, 0.289, 22.91], [6.666, 1.754, 24.305], [2.967, 3.005, 20.526], [1.026, 2.592, 15.217], [8.417, 0.607, 24.728], [1.416, 9.672, 23.199], [3.166, 1.755, 24.306], [10.064, 8.053, 20.555], [4.976, 4.208, 20.874], [8.415, 8.302, 24.673], [3.206, 8.329, 20.54], [4.915, 8.3, 24.671], [8.418, 3.048, 24.675], [4.915, 4.417, 23.203], [6.666, 5.536, 22.912], [8.416, 4.424, 23.205], [1.635, 9.028, 16.97], [9.733, 1.331, 19.823], [8.392, 9.39, 21.031], [1.418, 8.3, 24.672], [4.917, 9.671, 23.199], [4.556, 1.763, 20.426], [8.07, 2.832, 16.977], [1.418, 5.859, 24.729], [9.952, 2.846, 17.44], [6.661, 3.01, 22.724], [4.884, 9.441, 17.449], [8.407, 10.488, 19.098], [5.657, 7.266, 13.385], [3.028, 9.993, 19.271], [4.78, 6.992, 20.805], [3.407, 3.522, 15.968], [4.888, 8.944, 12.585], [3.615, 6.892, 15.545], [9.609, 8.312, 16.346], [1.252, 5.848, 18.822], [6.268, 5.138, 14.811], [4.695, 1.932, 17.711], [1.478, 5.184, 16.913], [3.456, 8.265, 16.908], [10.446, 0.282, 15.92], [7.227, 3.475, 18.93], [7.28, 0.767, 14.521], [8.018, 5.343, 12.605], [8.308, 5.304, 17.327], [2.865, 5.2, 14.892], [1.355, 3.166, 17.048], [5.033, 4.666, 17.602]]}, "structure_after_r2SCAN": {"cell_angstrom": [10.5, 10.5, 30.0], "elements": "O O Si O Si Si Si O O O O Si O O O O O O O Si O Si O Si O Si Si O O Si O Si O O O O O Si O O Si O Si Si O O Si O O O O Si Si O O O Si O Si O O O O O O O O Si O Si Si O Hf O O Hf O Hf O O Hf O Hf O O O O O Hf Hf O O Hf O O O O Hf O O Hf O O O O O O O Hf Hf O O O O Hf O Hf O Hf Hf O O Hf Hf Hf O O Hf O O Hf O Hf O O O O Hf O Hf O O O O Sn O O O O Sn O O Sn Ag O O Sn O O Ag O O Sn Sn O", "tags": "011100011011011010010101011011011011110001000101111110110001100010011101221111111222212112211211212112111122122121222221122211212222211122112121111111111111111111111", "positions_angstrom": [[1.367, 3.552, 9.297], [1.602, 5.499, 11.118], [6.805, 4.944, 9.784], [5.758, 5.499, 10.98], [2.68, 0.043, 7.502], [1.785, 3.06, 7.801], [7.221, 2.867, 6.186], [3.316, 9.651, 13.552], [9.026, 9.797, 11.328], [1.906, 1.447, 7.734], [6.803, 7.553, 15.878], [1.876, 9.0, 13.184], [5.672, 4.278, 8.889], [8.892, 2.408, 15.151], [8.221, 7.793, 13.702], [3.459, 10.0, 8.848], [4.182, 5.033, 13.298], [0.466, 3.497, 6.876], [2.461, 7.602, 8.827], [10.385, 2.152, 12.087], [6.526, 1.433, 5.784], [0.387, 9.332, 15.932], [8.234, 2.994, 7.538], [7.591, 9.301, 10.801], [9.153, 5.465, 6.808], [6.763, 8.142, 14.371], [4.933, 3.497, 16.79], [6.089, 9.77, 7.018], [6.343, 9.917, 11.592], [7.707, 3.841, 12.056], [8.081, 5.749, 9.126], [0.045, 10.104, 10.88], [1.154, 3.133, 11.905], [5.876, 3.805, 6.398], [10.541, 1.253, 13.428], [10.483, 1.222, 10.758], [7.762, 7.664, 11.101], [1.989, 3.959, 10.785], [10.291, 7.312, 8.121], [7.688, 7.738, 7.596], [4.943, 3.433, 7.709], [10.328, 4.742, 19.379], [8.811, 6.591, 7.929], [9.366, 3.856, 6.656], [3.839, 0.305, 6.354], [3.861, 8.453, 10.974], [5.399, 0.698, 6.751], [3.623, 3.802, 11.046], [10.12, 6.814, 12.182], [6.19, 9.651, 14.268], [0.907, 8.94, 14.468], [1.108, 6.241, 12.47], [8.514, 6.917, 12.363], [5.242, 8.067, 8.808], [7.659, 3.758, 10.46], [1.24, 5.341, 13.84], [3.756, 8.474, 9.38], [8.5, 3.417, 5.266], [6.584, 8.789, 8.186], [6.142, 3.502, 12.52], [2.13, 7.455, 12.767], [1.533, 9.385, 7.205], [3.312, 3.668, 7.499], [7.314, 9.8, 9.235], [6.297, 3.386, 15.912], [0.505, 9.265, 9.598], [5.182, 1.82, 7.941], [10.355, 1.708, 14.974], [8.963, 2.896, 12.389], [4.871, 4.467, 11.938], [1.046, 8.33, 8.384], [1.139, 9.756, 11.995], [8.434, 9.92, 23.193], [4.936, 0.855, 24.72], [2.892, 4.893, 19.248], [1.215, 0.588, 19.559], [10.241, 9.741, 19.036], [4.725, 5.845, 19.286], [7.871, 1.255, 17.472], [5.071, 9.688, 20.788], [10.342, 3.241, 20.712], [10.182, 5.788, 22.911], [1.43, 4.669, 23.197], [3.184, 0.532, 22.908], [3.183, 5.779, 22.902], [2.03, 2.375, 18.653], [10.184, 0.537, 22.9], [6.675, 6.652, 19.101], [8.402, 5.458, 19.429], [6.684, 7.255, 24.293], [1.432, 0.854, 24.721], [9.824, 7.108, 18.798], [4.953, 0.57, 18.889], [1.43, 3.296, 24.671], [1.441, 4.435, 21.208], [8.441, 7.026, 20.905], [4.929, 3.297, 24.675], [8.179, 7.521, 17.296], [3.182, 3.253, 22.715], [7.48, 8.976, 18.701], [6.47, 2.936, 20.587], [8.431, 6.108, 24.727], [1.365, 9.675, 21.085], [8.404, 4.11, 21.094], [1.457, 7.313, 20.341], [1.509, 1.908, 21.026], [10.183, 8.51, 22.714], [6.683, 8.509, 22.71], [6.73, 8.203, 20.565], [10.184, 7.258, 24.299], [4.933, 6.106, 24.716], [3.41, 7.422, 18.615], [10.184, 3.261, 22.713], [6.774, 1.084, 19.878], [3.184, 7.252, 24.29], [3.183, 8.505, 22.706], [10.185, 2.004, 24.295], [6.685, 0.536, 22.903], [6.684, 2.002, 24.298], [2.992, 3.266, 20.51], [1.154, 2.645, 15.25], [8.435, 0.854, 24.721], [1.433, 9.919, 23.192], [3.184, 2.002, 24.299], [10.084, 8.314, 20.539], [4.998, 4.457, 20.866], [8.433, 8.549, 24.666], [3.244, 8.574, 20.52], [4.933, 8.547, 24.664], [8.435, 3.296, 24.668], [4.933, 4.664, 23.196], [6.684, 5.784, 22.905], [8.434, 4.671, 23.198], [1.64, 9.092, 16.97], [9.763, 1.571, 19.839], [8.417, 9.647, 21.022], [1.436, 8.548, 24.665], [4.935, 9.918, 23.192], [4.573, 2.02, 20.368], [8.177, 3.14, 16.963], [1.436, 6.107, 24.722], [10.057, 3.102, 17.457], [6.678, 3.257, 22.717], [4.88, 9.693, 17.399], [8.434, 10.755, 19.068], [5.678, 7.373, 13.408], [3.059, 10.238, 19.266], [4.821, 7.24, 20.804], [3.477, 3.77, 15.959], [4.9, 9.018, 12.561], [3.676, 7.066, 15.53], [9.59, 8.469, 16.341], [1.244, 6.074, 18.797], [6.276, 5.295, 14.687], [4.746, 2.141, 17.657], [1.499, 5.406, 16.914], [3.501, 8.462, 16.867], [10.486, 0.405, 15.957], [7.279, 3.702, 18.942], [7.318, 0.903, 14.697], [8.014, 5.368, 12.608], [8.342, 5.489, 17.344], [2.935, 5.4, 14.825], [1.45, 3.386, 17.021], [5.086, 4.863, 17.635]]}, "run_times": ["melt and quench of 2 cells with the learned potential PET-MAD, 64 runs (165 atoms): 2,189 to 5,012 s each on 4 vCPUs (AMD EPYC, Intel Xeon).", "r²SCAN relaxation, 127 runs (165 atoms): 136 to 1,533 s each on 16 vCPUs (AMD EPYC, Intel Xeon).", "HSE06 single point, 4 runs (165 atoms): 758 to 1,166 s each on 16 vCPUs (Intel Xeon)."]}